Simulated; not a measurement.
{"property": "core-level binding energies and their shifts (XPS)", "surface": "α-cristobalite SiO₂(101) with 2.4 OSiMe₃ and 2.4 OH per nm²", "species": "Si(nPr)(OMe)3 (trimethoxy(propyl)silane), adsorbed whole. No atom of it is within bonding distance of the surface. It accepts 1 hydrogen bond.", "structure_from": "r²SCAN+rVV10 in our DFT code relaxed it, after a search with a learned potential. It's the lowest structure found in which the adsorbate stays whole, and its reactions, which may lead lower, weren't searched for. In that functional it lies at -0.79 eV from the clean slab and the free adsorbate.", "series": ["Core levels after adsorption of Si(nPr)(OMe)3 on the metals, nitrides and oxides that meet in selective deposition, changing the surface"], "slab": "The slab was cut from the bulk crystal, with two sheets of tetrahedra. Its lowest layers are held at the bulk's places, and their cut bonds are capped with H. Its top was annealed with the learned potential PET-MAD-S 1.6, and r²SCAN+rVV10 then chose among several forms. SiMe₃ took the place of H in half of the silanols. Here its cell has 67 O, 37 Si, 64 H and 18 C in all, on 1.63 nm², which makes 0.61 of the added species per nm². The groups are crowded, and this is one of several ways to place them.", "definition": "A binding energy is the energy that takes one electron out of that atom's core shell, with the other electrons relaxed and the nuclei held, as in the main line of an X-ray photoelectron spectrum (XPS). It counts from the clean face's vacuum level, with the substrate's own lines held where they are on the clean face, as spectra are aligned in practice. A measured spectrum counts from the sample's Fermi level, and so lies several eV lower, so it's the distances between the lines here, the substrate's included, that compare with one. A shift is this line less the other, so that a positive one is a higher binding energy. Its initial-state part is the change in the depth of the shell's Kohn–Sham level without a hole, and its final-state part is the rest, which is negative where the hole is better screened. Satellites, multiplets and vibrations are left out.", "method": "Plane-wave PAW DFT in VASP 6.6.1, in r²SCAN, HSE06 and PBEsol, all on that one structure, with a cutoff of 450 eV, real-space projectors, Gaussian smearing of 0.05 eV, the Γ point, and the Coulomb kernel cut off across the vacuum. The PAW files are O, Si_GW, H and C. Each energy is the difference of two self-consistent total energies, with and without the hole (ΔSCF). The hole is spherical and has no spin, and the rest of the core is frozen. The runs have no spin. The electron leaves the slab. Our own classical correction turns the thin slab, with a hole in every cell, into a thick solid with one hole. It treats the hole as a charge in a layered dielectric (after Komsa and Pasquarello, Phys. Rev. Lett. 110, 095505, 2013), whose permittivity is the slab's own answer to a field in r²SCAN. With a hole the bands' fillings are held, with few or no empty bands, so VASP's warnings of too few bands and of their order are expected. The energy is minimised until a step gains under 3 meV, or for at most 16 steps (twice, if those still gain over 30), in PBEsol from the ground state's orbitals, and then in each other functional from the last one's. That aims at the state which grows out of the ground state, though where the hole pulls an empty level down, electrons can drift into it. Charges are Bader's, from critic2, and count the hole's own. They're only a rough guide to a shift, since a hole makes its atom's basin swell, and the border between two atoms of one element moves easily. So a species' gain of Bader electrons overstates what the hole draws from the slab, most of all where its atom is bonded to the surface. A bond here is a distance within about 0.4 Å of the sum of two covalent radii.", "scale": "The calculation gives only differences, so each functional is made to match one measured line of each element, which no shift depends on: Si 2p3/2 at 107.1 eV in SiH4 gas (our estimate from the 107.3 eV that Ozaki et al., 2016 give for Si 2p, which we take for the doublet's centre); O 1s at 539.9 eV in H2O gas (as given by Ozaki et al., 2016); C 1s at 290.84 eV in CH4 gas (as given by Wang and Chong, 2025).", "known_errors": "Our lab check was on OH, water and small molecules on oxides, half of them on TiO₂. r²SCAN missed 14 measured shifts between two lines of one element in one sample by 0.30 eV on average, or 11% of their mean size (HSE06 by 0.31 eV and PBEsol by 0.29 eV), and by 1.1 at most, and had the right sign in 14 of the 14 of 0.2 eV or more. It missed 4 distances between lines of unlike elements by 0.34 eV on average, or 0.16% (HSE06 by 0.26 eV and PBEsol by 0.53 eV), and by 0.5 at most. That met our own marks. It had no case like this one, with such a species on this sort of substrate, so these values' errors may be larger. On the molecules by which we chose the PAW files, r²SCAN's shifts differed on average from those of all-electron PySCF, whose whole core relaxes, by 0.18 eV for Si (7%; 6 molecules; 0.11 eV in the final-state part alone), 0.03 eV for O (2%; 8 molecules; 0.05 eV in the final-state part alone) and 0.05 eV for C (1%; 10 molecules; 0.03 eV in the final-state part alone). In tests on a few insulators and semiconductors, a line moved by 0.03 eV on average and 0.16 at most with the holes twice as far apart, at the same coverage (21 holes, in PBEsol); by 0.03 eV on average and 0.10 at most with a thicker slab (9 holes, in PBEsol); by 0.01 eV on average and 0.08 at most with a finer k-mesh (15 holes, in PBEsol); by 0.03 eV on average and 0.13 at most with a cutoff of 600 eV and exact projectors (9 holes, in r²SCAN). Between our thin slabs of one compound, the distance of the substrate's own lines from each other varies by up to about 0.4 eV (0.7 in SrTiO₃). No shift of a surface species from a free molecule was checked against measurements, and such a one also has the error of the face's vacuum level. The lines are for this coverage, and include the field of the species in the other cells. In three PBEsol tests outside metals, a quarter of the coverage moved a line by 0.14 to 0.37 eV, or 14 to 27% of the species' change to the vacuum level. A line also depends on its structure: bonds 0.02 Å shorter moved one molecule's Hf 4f by 0.22 eV.", "substrate": {"about": "Its own lines are of a hole on one atom near the clean slab's middle, which is only 7 Å under its outermost atoms, moved by their initial-state shifts to the mean of that element's atoms there.", "binding_energy_eV": {"Si 2p3/2": {"r²SCAN": 107.84, "HSE06": 107.87, "PBEsol": 107.58}, "O 1s": {"r²SCAN": 537.27, "HSE06": 537.23, "PBEsol": 537.22}}, "electronic_permittivity_in_the_slab's_middle_in_r²SCAN": 2.2, "change_of_the_vacuum_level_from_the_clean_face's_in_r²SCAN_eV": -0.28}, "lines": [{"line": "Si 2p3/2", "atom": "Si1", "which_is": "Si in Si(nPr)(OMe)3 (which has no bond to the surface), bonded to 3 O and C", "atoms_like_it_with_itself": 1, "bond_lengths_ang": {"O": [1.62, 1.64, 1.65], "C": [1.85]}, "height_over_the_clean_face's_outermost_heavy_atom_ang": 0.3, "binding_energy_eV": {"r²SCAN": 106.84, "HSE06": 106.88, "PBEsol": 106.7}, "shifts": [{"from": "the substrate's own line", "eV": {"r²SCAN": -1.0, "HSE06": -0.99, "PBEsol": -0.88}, "initial-state_part_in_r²SCAN_eV": -0.88, "final-state_part_in_r²SCAN_eV": -0.12}, {"from": "free Si(nPr)(OMe)3's Si bonded to 3 O and C", "eV": {"r²SCAN": -0.29, "HSE06": -0.29, "PBEsol": -0.33}, "initial-state_part_in_r²SCAN_eV": 0.45, "final-state_part_in_r²SCAN_eV": -0.74}], "in_r²SCAN": {"bader_charge_without_and_with_the_hole_e": [3.09, 2.92], "species'_gain_of_bader_electrons_with_the_hole": 0.07, "correction_for_the_hole's_images_already_included_eV": 2.34}}, {"line": "O 1s", "atom": "O2", "which_is": "O in Si(nPr)(OMe)3 (which has no bond to the surface), bonded to C and Si", "atoms_like_it_with_itself": 3, "bond_lengths_ang": {"C": [1.42], "Si": [1.64]}, "height_over_the_clean_face's_outermost_heavy_atom_ang": 0.6, "binding_energy_eV": {"r²SCAN": 537.38, "HSE06": 537.34, "PBEsol": 537.43}, "shifts": [{"from": "the substrate's own line", "eV": {"r²SCAN": 0.11, "HSE06": 0.11, "PBEsol": 0.2}, "initial-state_part_in_r²SCAN_eV": 0.08, "final-state_part_in_r²SCAN_eV": 0.03}, {"from": "free Si(nPr)(OMe)3's O bonded to C and Si", "eV": {"r²SCAN": -0.41, "HSE06": -0.42, "PBEsol": -0.46}, "initial-state_part_in_r²SCAN_eV": 0.41, "final-state_part_in_r²SCAN_eV": -0.82}], "in_r²SCAN": {"bader_charge_without_and_with_the_hole_e": [-1.39, -0.79], "species'_gain_of_bader_electrons_with_the_hole": 0.07, "range_of_the_like_atoms'_initial-state_shifts_from_this_one_eV": [-0.17, 0.26], "correction_for_the_hole's_images_already_included_eV": 2.38}}, {"line": "C 1s", "atom": "C3", "which_is": "C in Si(nPr)(OMe)3 (which has no bond to the surface), bonded to 3 H and O", "atoms_like_it_with_itself": 3, "bond_lengths_ang": {"H": [1.09, 1.09, 1.09], "O": [1.43]}, "height_over_the_clean_face's_outermost_heavy_atom_ang": -1.5, "binding_energy_eV": {"r²SCAN": 291.23, "HSE06": 291.25, "PBEsol": 291.11}, "shifts": [{"from": "free Si(nPr)(OMe)3's C bonded to 3 H and O (the mean of 3 such atoms, at 292.16 eV in r²SCAN, which lie from 292.09 to 292.29)", "eV": {"r²SCAN": -0.93, "HSE06": -0.93, "PBEsol": -1.0}, "initial-state_part_in_r²SCAN_eV": 0.14, "final-state_part_in_r²SCAN_eV": -1.07}], "in_r²SCAN": {"bader_charge_without_and_with_the_hole_e": [0.51, -0.61], "species'_gain_of_bader_electrons_with_the_hole": 0.08, "range_of_the_like_atoms'_initial-state_shifts_from_this_one_eV": [-0.26, 0.23], "correction_for_the_hole's_images_already_included_eV": 2.22}}, {"line": "C 1s", "atom": "C4", "which_is": "C in Si(nPr)(OMe)3 (which has no bond to the surface), bonded to 2 H, C and Si", "atoms_like_it_with_itself": 1, "bond_lengths_ang": {"H": [1.09, 1.1], "C": [1.53], "Si": [1.85]}, "height_over_the_clean_face's_outermost_heavy_atom_ang": 1.6, "binding_energy_eV": {"r²SCAN": 289.47, "HSE06": 289.52, "PBEsol": 289.53}, "shifts": [{"from": "free Si(nPr)(OMe)3's C bonded to 2 H, C and Si", "eV": {"r²SCAN": -0.31, "HSE06": -0.31, "PBEsol": -0.36}, "initial-state_part_in_r²SCAN_eV": 0.35, "final-state_part_in_r²SCAN_eV": -0.66}], "in_r²SCAN": {"bader_charge_without_and_with_the_hole_e": [-0.71, -1.4], "species'_gain_of_bader_electrons_with_the_hole": 0.06, "correction_for_the_hole's_images_already_included_eV": 2.44}}, {"line": "C 1s", "atom": "C5", "which_is": "C in Si(nPr)(OMe)3 (which has no bond to the surface), bonded to 2 H and 2 C", "atoms_like_it_with_itself": 1, "bond_lengths_ang": {"H": [1.1, 1.1], "C": [1.52, 1.53]}, "height_over_the_clean_face's_outermost_heavy_atom_ang": 1.7, "binding_energy_eV": {"r²SCAN": 290.22, "HSE06": 290.25, "PBEsol": 290.23}, "shifts": [{"from": "free Si(nPr)(OMe)3's C bonded to 2 H and 2 C", "eV": {"r²SCAN": -0.35, "HSE06": -0.35, "PBEsol": -0.4}, "initial-state_part_in_r²SCAN_eV": 0.32, "final-state_part_in_r²SCAN_eV": -0.67}], "in_r²SCAN": {"bader_charge_without_and_with_the_hole_e": [0.06, -1.07], "species'_gain_of_bader_electrons_with_the_hole": 0.05, "correction_for_the_hole's_images_already_included_eV": 2.46}}, {"line": "C 1s", "atom": "C6", "which_is": "C in Si(nPr)(OMe)3 (which has no bond to the surface), bonded to 3 H and C", "atoms_like_it_with_itself": 1, "bond_lengths_ang": {"H": [1.09, 1.09, 1.09], "C": [1.52]}, "height_over_the_clean_face's_outermost_heavy_atom_ang": 2.8, "binding_energy_eV": {"r²SCAN": 290.09, "HSE06": 290.12, "PBEsol": 290.08}, "shifts": [{"from": "free Si(nPr)(OMe)3's C bonded to 3 H and C", "eV": {"r²SCAN": -0.33, "HSE06": -0.32, "PBEsol": -0.37}, "initial-state_part_in_r²SCAN_eV": 0.27, "final-state_part_in_r²SCAN_eV": -0.6}], "in_r²SCAN": {"bader_charge_without_and_with_the_hole_e": [0.07, -1.09], "species'_gain_of_bader_electrons_with_the_hole": 0.04, "correction_for_the_hole's_images_already_included_eV": 2.55}}], "agreement_of_the_functionals": {"shifts_whose_sign_they_agree_on": 8, "shifts_whose_sign_they_disagree_on": 0, "their_mean_span": "0.07 eV, or 14% of the shifts' mean size"}, "clean_face's_top_atoms'_binding_energies_in_r²SCAN_eV": ["C bonded to 3 H and Si, 0.0 Å deep: 289.00", "Si bonded to O and 3 C, 1.4 Å deep: 105.70", "O bonded to H and Si, 3.3 Å deep: 537.76", "Si bonded to 4 O, 4.9 Å deep: 107.86", "O bonded to 2 Si, 2.7 Å deep: 536.72", "C bonded to 3 H and Si, 0.8 Å deep: 288.84", "C bonded to 3 H and Si, 1.9 Å deep: 288.60", "Si bonded to 4 O, 4.3 Å deep: 107.73"], "structure": {"about": "In Å, with z along the outward normal. The atoms with lines are numbered, and the rest of the species and the slab's nearest atoms follow.", "cell_ang": [[12.857, 0.0, 0.0], [-2.052, 12.692, 0.0], [0.0, 0.0, 25.0]], "atoms": ["Si1 0.00 0.00 0.00", "O2 -0.95 -1.29 0.35", "C3 1.01 -1.76 -1.79", "C4 1.28 0.24 1.32", "C5 2.30 -0.90 1.41", "C6 3.29 -0.72 2.55", "H 4.02 -1.53 2.59", "H 3.84 0.22 2.45", "H 2.77 -0.69 3.52", "H 2.85 -0.97 0.46", "H 1.78 -1.86 1.53", "H 0.77 0.35 2.28", "H 1.79 1.19 1.15", "C -1.53 -1.52 1.63", "H -0.76 -1.75 2.37", "H -2.20 -2.38 1.54", "H -2.11 -0.66 1.97", "C -1.62 1.75 -1.30", "O -0.80 1.40 -0.19", "H -2.52 2.23 -0.93", "H -1.09 2.44 -1.96", "H -1.91 0.87 -1.89", "O 0.63 -0.41 -1.47", "H 1.82 -1.73 -2.51", "H 1.35 -2.29 -0.90", "H 0.16 -2.29 -2.21", "H 0.55 0.57 -2.88", "H 2.17 -4.36 -1.19", "H -0.40 -3.68 -0.11", "H 1.88 1.62 -1.34", "H -3.20 -0.56 -0.47", "H 4.27 1.04 0.18", "H 3.94 -1.14 -3.66", "H 1.91 3.12 -0.43", "H -0.27 4.08 -0.24", "H -4.21 1.47 -2.69", "H -4.41 -1.63 0.26", "O 4.19 -2.07 -3.71", "O 0.42 -3.42 -4.65", "O 0.55 1.12 -3.69", "O 1.35 -0.98 -5.09", "H -5.25 2.05 -1.41", "H 1.11 -4.91 -2.49", "H 1.61 3.14 -2.18", "H -1.30 -4.91 0.77", "H -2.74 -2.61 -1.33", "H 5.62 -0.80 -0.09", "H -1.63 5.03 -0.83", "O -1.15 -4.74 -3.02", "H -4.51 0.11 0.50"]}, "run_times": ["the ground state of a slab in VASP, in PBEsol and then r²SCAN and then HSE06, with its answer to a field (186 atoms): 1,616 s on 16 vCPUs (AMD EPYC).", "a core hole of a slab in VASP, in PBEsol and then r²SCAN and then HSE06, 6 runs (186 atoms): 948 to 1,494 s each on 16 vCPUs (AMD EPYC, Intel Xeon)."]}